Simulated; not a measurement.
{"molecule": "Zr(CH2SiMe3)Cl3", "what": "The cross section and rate for the ionisation of trichloro(trimethylsilylmethyl)zirconium by electrons, with its polarisability, in the gas", "formula": "C4H11Cl3SiZr", "ligands": {"CH2SiMe3": "trimethylsilylmethyl"}, "about": "Each species is calculated as one molecule in vacuum, in its lowest form found. Molecules are chosen to fill series, and some have never been made.", "series": ["The ions of M(CH2SiMe3)Cl3, in the gas", "The ions of ZrCl3X, in the gas"], "method": {"structure": "The lowest form found of the neutral, a singlet, from starts that the learned potential OrbMol-v2 proposed. It was relaxed in ωB97X-D3(BJ), in PySCF.", "cross_section": "The binary-encounter-Bethe (BEB) model of Kim and Rudd (Phys. Rev. A 50, 3954), a formula with no fitted constant, on the binding and kinetic energies of Hartree–Fock orbitals from PySCF 2.15.1. Those are in def2-TZVP. The level with the largest share (98%) of the orbital that ωB97X-D3(BJ)'s ion lacks is moved to ωB97M-V's vertical ionisation energy, as is any that lies above that, and the others keep Hartree–Fock's energies, which are often too deep. The rates depend strongly on those levels, so they're rougher than the peak. It's the total over all the ions that a collision gives, but leaves out excitation followed by autoionisation. Orbitals of like energies are listed together. Atoms beyond Ne have that basis uncontracted, and SBKJC core potentials, after Huo and Kim (Chem. Phys. Lett. 319, 576). Ionisation from those cores is left out.", "on_G₀W₀'s_levels": "The same sum, on ωB97X-D3(BJ)'s orbitals in that basis, with their binding energies from PySCF's G₀W₀ (density-fitted, by analytic continuation), and with no level moved. Each estimates a band of the photoelectron spectrum, without spin–orbit coupling, though beyond about 20 eV a real band often breaks up into satellites. Levels that DFT puts deeper than 40 eV only keep DFT's energies, and are marked so. A level's make-up is Löwdin's, in the free atoms' orbitals.", "dipole_and_polarisability": "ωB97M-V without its VV10 term, in PySCF, with all electrons in x2c-TZVPPall and diffuse functions. The polarisability is the electronic part alone, from the dipole in small static fields."}, "checks_against_measurements": ["On 1 measured peak cross section of a transition metal's compound, BEB on Hartree–Fock's levels is off by 0.30 Å² (2.0%), but that is too few to judge. BEB on G₀W₀'s levels is off by 9.7%.", "The rates, and the cross sections away from the peak, aren't checked.", "On 23 measured first photoelectron bands of transition metals' compounds (mostly closed shells), G₀W₀ is off by a mean of 0.25 eV (2.6%) and at most 0.7 eV, which passes the limit of 5% that was set beforehand. Their deeper levels aren't checked.", "On 16 measured polarisabilities (of hydrides, halides, three metallocenes and OsO4), ωB97M-V is off by a mean of 0.31 Å³ (3.6%), which passes the limit of 6% that was set beforehand, as do its trends. It had no case like this one, so this counts as unchecked."], "vertical_ionisation_energy_eV": {"ωB97M-V": 9.71, "PBE0-D3(BJ)": 9.45, "r²SCAN-D4": 9.25, "B2GP-PLYP-D3(BJ)": 9.64}, "Hartree–Fock_orbitals_[binding_eV,kinetic_eV,electrons]": [[11.0, 32.5, 2, "moved to the ionisation energy"], [11.9, 28.7, 4], [12.6, 23.5, 2], [12.8, 25.1, 4], [12.9, 23.5, 2], [13.4, 22.8, 6], [14.1, 26.2, 4], [14.6, 25.6, 6], [15.0, 25.2, 2], [15.4, 24.0, 4], [15.9, 22.8, 4], [17.3, 20.7, 2], [25.1, 33.2, 6], [26.8, 27.3, 2], [29.3, 16.1, 6], [43.4, 40.4, 6], [70.8, 27.8, 2], [304.9, 435.9, 8]], "BEB_cross_section_Å²": {"10 eV": 0.0393, "12 eV": 0.341, "15 eV": 2.59, "20 eV": 9.2, "30 eV": 18.1, "50 eV": 25.2, "70 eV": 26.6, "100 eV": 25.8, "200 eV": 20.2, "500 eV": 11.7, "1000 eV": 7.02}, "its_peak": {"eV": 72, "Å²": 26.7}, "BEB_rate_coefficient_for_Maxwellian_electrons_m³_per_s": {"kT = 2 eV": {"value": 4e-16, "with_the_methods'_highest_and_lowest_ionisation_energies": [4e-16, 4.5e-16]}, "kT = 3 eV": {"value": 4e-15, "with_the_methods'_highest_and_lowest_ionisation_energies": [4e-15, 4.3e-15]}, "kT = 5 eV": {"value": 3.1e-14, "with_the_methods'_highest_and_lowest_ionisation_energies": [3.1e-14, 3.2e-14]}, "kT = 10 eV": {"value": 1.8e-13, "with_the_methods'_highest_and_lowest_ionisation_energies": [1.8e-13, 1.8e-13]}}, "on_G₀W₀'s_levels": {"G₀W₀_levels_[binding_eV,kinetic_eV,electrons,make-up]": [[9.9, 33.3, 2, "69% C 2p"], [11.1, 29.3, 4, "66% C 2p"], [11.7, 23.9, 2, "99% Cl 3p"], [11.7, 27.1, 2, "43% C 2p, 34% Cl 3p"], [12.0, 24.1, 4, "89% Cl 3p"], [12.5, 23.4, 6, "77% Cl 3p"], [13.0, 26.6, 4, "76% Cl 3p"], [13.3, 24.9, 2, "79% Cl 3p"], [13.8, 26.7, 4, "54% C 2p, 36% H 1s"], [14.1, 25.6, 2, "57% C 2p, 35% H 1s"], [14.5, 24.2, 4, "58% C 2p, 34% H 1s"], [14.8, 23.0, 4, "57% C 2p, 30% H 1s"], [15.8, 21.1, 2, "59% C 2p, 20% Si 3s"], [21.4, 34.4, 2, "51% C 2s, 31% H 1s"], [22.2, 33.8, 4, "51% C 2s, 37% H 1s"], [23.2, 27.2, 2, "48% C 2s, 30% H 1s"], [24.4, 16.1, 6, "90% Cl 3s"], [38.2, 40.3, 6, "97% Zr 4p"], [62.3, 27.9, 2, "97% Zr 4s", "DFT's"], [279.1, 435.5, 8, "99% C 1s", "DFT's"]], "BEB_cross_section_Å²": {"10 eV": 0.00633, "12 eV": 0.534, "15 eV": 4.23, "20 eV": 11.9, "30 eV": 21.9, "50 eV": 29.3, "70 eV": 30.5, "100 eV": 29.2, "200 eV": 22.5, "500 eV": 12.9, "1000 eV": 7.74}, "its_peak": {"eV": 69, "Å²": 30.5}, "BEB_rate_coefficient_for_Maxwellian_electrons_m³_per_s": {"kT = 2 eV": 5.9e-16, "kT = 3 eV": 5.6e-15, "kT = 5 eV": 4e-14, "kT = 10 eV": 2.2e-13}, "agreement": "Its first level, at 9.95 eV, is 2% above ωB97M-V's vertical ionisation energy. Its peak is 14% above that on Hartree–Fock's levels, and its rate at kT = 3 eV is 40% above theirs."}, "in_ωB97M-V": {"dipole_moment_D": 2.19, "mean_polarisability_Å³": 23.5}, "atoms_in_ωB97X-D3(BJ)_Å": "Zr 0.000 0.000 0.000; C -2.899 -3.746 1.467; Si -2.531 -2.205 0.469; C -4.063 -1.140 0.348; C -1.966 -2.717 -1.245; C -1.172 -1.219 1.314; H -2.008 -4.389 1.544; H -3.220 -3.488 2.489; H -3.702 -4.336 0.997; H -3.870 -0.217 -0.220; H -4.425 -0.856 1.349; H -4.874 -1.685 -0.161; H -1.776 -1.856 -1.906; H -1.048 -3.325 -1.205; H -2.749 -3.324 -1.728; H -1.592 -0.601 2.128; H -0.432 -1.913 1.763; Cl 1.506 -1.432 -1.060; Cl -1.472 1.110 -1.432; Cl 1.105 1.515 1.380", "run_times": ["ωB97X-D3(BJ) relaxations of a neutral species, with its vibrations, and its single points in four functionals and with spin–orbit coupling, and its ions at that structure, its Hartree–Fock orbitals and its dipole in small fields, in PySCF (20 atoms): 1,181 s on 16 vCPUs (Intel Xeon).", "ωB97X-D3(BJ) single points of a neutral and its cation, with the neutral's Hartree–Fock orbitals and G0W0 levels, in PySCF (20 atoms): 320 s on 16 vCPUs (Intel Xeon)."]}